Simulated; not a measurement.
{"formula": "BiO(IO3)", "space_group": "Pca2_1", "property": "electronic permittivity and Born charges", "method": {"name": "HSE06 perturbation theory, with the ions held, on the structure from r²SCAN+rVV10", "program": "dft", "known_error": "In our tests of HSE06 on 19 crystals without moments, the electronic permittivity was typically 2% from the measured one, and at worst 35% too low."}, "notes": ["Those differ slightly, which adds to the error of any difference between the runs, and can by itself fail a check.", "The indices and the reflectance, at normal incidence, hold well below the gap and above the vibrations, and the polarisability is by Clausius and Mossotti's relation. A single permittivity is a mean over directions, and the single index and the reflectance follow from the mean electronic permittivity. The principal indices are listed lowest first, and the birefringence is their spread.", "Tensors have x along a and y in the plane of a and b, and a Born tensor is that of the atom at its site's listed position, with a row for each direction of the field. An element's sites are numbered in the structure's order.", "The structure's stability wasn't tested in HSE06.", "The values leave out spin–orbit coupling.", "The remaining notes are on the crystal's structure and ground state.", "Without spin–orbit coupling, a wide gap in r²SCAN+rVV10 of an oxide of Bi is typically within about 10% of the measured edge of absorption.", "With spin–orbit coupling a gap in r²SCAN+rVV10 is usually too narrow, so it needn't be nearer the real one than the gap without."], "caution": "Some of these results are doubtful; see the notes after them.", "values": {"electronic_permittivity": 5.01, "refractive_index": 2.24, "principal_refractive_indices": [2.163, 2.274, 2.275], "birefringence": 0.112, "reflectance_below_the_gap": 0.146, "electronic_polarisability_Å3_per_formula_unit": 12.0, "electronic_permittivity_tensor": [[5.17, 0, 0], [0, 4.68, 0], [0, 0, 5.17]], "born_charges_e": [{"site": "Bi", "mean": 4.7, "tensor": [[4.87, 0.47, -0.23], [0.7, 4.03, -0.04], [0.14, -0.2, 5.19]]}, {"site": "I", "mean": 4.86, "tensor": [[5.21, 0.86, -0.95], [0.46, 4.48, 0.89], [-0.4, 0.39, 4.88]]}, {"site": "O1", "mean": -2.23, "tensor": [[-1.96, 0.81, -0.05], [0.94, -2.76, -0.56], [0.05, -0.94, -1.95]]}, {"site": "O2", "mean": -2.2, "tensor": [[-2.34, -0.53, -1.53], [-0.03, -1.66, -0.34], [-0.9, -0.83, -2.61]]}, {"site": "O3", "mean": -2.87, "tensor": [[-3.15, -0.27, -0.2], [-0.23, -2.15, -0.22], [0.2, -0.19, -3.33]]}, {"site": "O4", "mean": -2.25, "tensor": [[-2.62, 0.62, 1.01], [1.13, -1.94, -0.4], [1.1, 0.02, -2.18]]}]}, "structure": {"cell": {"a": 5.621, "b": 11.016, "c": 5.702}, "sites": [["Bi", "4a", 0.016, 0.1102, 0], ["I", "4a", 0.0021, 0.368, 0.4776], ["O", "4a", 0.1177, 0.2189, 0.3859], ["O", "4a", 0.1531, 0.7017, 0.227], ["O", "4a", 0.2398, 0.001, 0.7359], ["O", "4a", 0.2418, 0.4315, 0.1342]], "relaxed_in": "r²SCAN+rVV10", "starting_structure": "a measured one from the Crystallography Open Database"}, "ground_state": {"method": "r²SCAN+rVV10", "program": "dft", "energy_above_hull_meV_per_atom": 0, "magnetic_order": "none"}, "notes_on_the_results": {"notes": ["The field's k-mesh was a little too coarse. So HSE06's response is corrected by two thirds of the change that r²SCAN shows from that mesh to a converged one, since HSE06's electronic permittivity changed by about that share in our tests. Uncorrected, the mean electronic permittivity is 4.89.", "Light that passes straight through the layers has indices of 2.274 and 2.275, which differ by 0.001."]}, "run_times": {"this_property": ["HSE06 single point (24 atoms, 8 k-points): 31 s on 16 vCPUs (Intel Xeon).", "HSE06 DFPT permittivity and Born charges with their ground state (24 atoms, 8 k-points): 20 min on 16 vCPUs (Intel Xeon).", "r²SCAN DFPT permittivity and Born charges with their ground state (24 atoms, 8 k-points): 93 s on 16 vCPUs (Intel Xeon).", "r²SCAN DFPT permittivity and Born charges with their ground state (24 atoms, 24 k-points, further k-points of its own for the field's response): 59 s on 16 vCPUs (Intel Xeon).", "Together these used 6.3 vCPU-hours."]}}